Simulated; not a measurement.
{"formula": "RbNaTaBr6", "space_group": "P-31c", "property": "Bader charges", "method": {"name": "r²SCAN+rVV10, with Bader's analysis of the density", "program": "our DFT code", "known_error": "In our tests on over 100 crystals, our DFT code's and VASP's mean charges of an element differed by 0.01 e in the median, and by about 0.3 e at most, in perchlorates, where our DFT code's match a calculation with all the electrons."}, "notes": ["A Bader charge is not an oxidation state: in a salt it's usually smaller, and in an alloy it also counts how the atoms share the space.", "Our own script averages the atoms' charges, and gives any maximum of the density on a bond between two like atoms of a non-metal or metalloid to those atoms.", "The values leave out spin–orbit coupling.", "The remaining notes are on the crystal's structure and ground state.", "Without a U, the gap in r²SCAN+rVV10 of a compound with moments on an open d shell can be several times too narrow.", "The magnetic orders were compared without spin–orbit coupling, which is strong on Ta, and can change which is lowest.", "r²SCAN+rVV10 can choose the wrong magnetic order, or give one to a crystal that really has none."], "caution": "The crystal's structure or ground state is in some doubt; see the notes after the results.", "values": {"mean_charges_e": {"Rb": 0.86, "Na": 0.87, "Ta": 2.09, "Br": -0.64}, "mean_basin_volumes_Å3": {"Rb": 29.4, "Na": 9.5, "Ta": 13.6, "Br": 41.8}}, "structure": {"cell": {"a": 7.229, "c": 14.07}, "sites": [["Rb", "2b", 0, 0, 0], ["Na", "2c", "1/3", "2/3", 0.25], ["Ta", "2d", "2/3", "1/3", 0.25], ["Br", "12i", 0.0361, 0.3879, 0.6428]], "relaxed_in": "r²SCAN+rVV10", "starting_structure": "a calculated one from the Alexandria database"}, "ground_state": {"method": "r²SCAN+rVV10", "program": "our DFT code", "energy_above_hull_meV_per_atom": 91, "magnetic_order": "ferromagnetic", "kind_of_order_is_decided_in_this_method": false}, "notes_on_the_results": {"notes": ["The basins leave out 5% of the cell, where the density is under 0.001 electrons per bohr³.", "The remaining notes are on the crystal's structure and ground state.", "The magnetic order is undecided, since the lowest states are too close to rank with confidence. The spins lie 7.2 Å or more apart and hardly couple, so they would be paramagnetic at all but the lowest temperatures.", "A distortion to a lower symmetry strains the crystal by up to 0.5% and shifts atoms by up to 0.04 Å, which is averaged out in the structure that is given."]}, "run_times": {"this_property": ["Our DFT code, r²SCAN+rVV10 single point with Bader charges (18 atoms, 60 k-points, spin-polarised): 28 s on 16 vCPUs (AMD EPYC)."]}}